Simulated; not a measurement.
{"formula": "Ba2B4Se13", "space_group": "P2_1/c", "property": "point defect", "of": {"defect": "I on Se's site", "site": ["Se", "4e", 0.4552, 0.2255, 0.9426]}, "method": {"name": "HSE06 supercell at one k-point, with the atoms held where r²SCAN left them after a search in PBEsol, and corrected for its size", "program": "VASP 6.6.1, with our DFT code for the band gap and the permittivities, and pydefect 0.10.1 for the correction"}, "notes": ["Charges from +1 to −1 were calculated, in a supercell of 76 atoms whose images lie 11.8 Å apart. There, at one mean-value k-point, away from Γ, VASP relaxed 13 defect structures with PBEsol, and then, with r²SCAN, the best at each charge that the defect held. A relaxation stops, often at its first step in the second functional, once it is predicted to gain under 4 meV more in the first or 8 meV in the second, and that gain is counted. One that runs out of steps may have up to 50 meV left. The size correction (after Kumagai and Oba) uses a static permittivity of 8.4 to 11.1 by axis. Of three sites it is on the one that is lowest at a charge of +1, by 0.31 and 0.33 eV in PBEsol. Its other charges were started only there, and on another site its levels may differ. Of the 13 sites that Se has, only three were calculated.", "Only the nearest neighbours are listed, so longer bonds may be left out.", "The remaining notes are on the crystal's structure and ground state.", "The gap in r²SCAN is typically 20 to 30% too narrow, by our tests."], "caution": "Some of these results are doubtful; see the notes after them.", "structure": {"cell": {"a": 12.89, "b": 11.791, "c": 13.103, "beta": 103.54}, "sites": [["Ba", "4e", 0.1028, 0.1008, 0.2197], ["Ba", "4e", 0.3624, 0.5909, 0.1081], ["B", "4e", 0.0299, 0.726, 0.0876], ["B", "4e", 0.2167, 0.2204, 0.52], ["B", "4e", 0.2368, 0.7314, 0.2948], ["B", "4e", 0.4842, 0.7269, 0.3993], ["Se", "4e", 0.0395, 0.1501, 0.8381], ["Se", "4e", 0.0864, 0.1153, 0.4878], ["Se", "4e", 0.1026, 0.6823, 0.4905], ["Se", "4e", 0.1323, 0.6254, 0.1951], ["Se", "4e", 0.1655, 0.6734, 0.8915], ["Se", "4e", 0.1849, 0.1131, 0.9844], ["Se", "4e", 0.2821, 0.2061, 0.6777], ["Se", "4e", 0.2976, 0.6422, 0.7144], ["Se", "4e", 0.3107, 0.1433, 0.433], ["Se", "4e", 0.3543, 0.621, 0.3706], ["Se", "4e", 0.419, 0.1545, 0.1857], ["Se", "4e", 0.4415, 0.6087, 0.8637], ["Se", "4e", 0.4552, 0.2255, 0.9426]], "relaxed_in": "r²SCAN", "starting_structure": "a measured one from the Crystallography Open Database"}, "values": {"host_band_gap_eV": 2.25, "stable_charges": [1, 0, -1], "transition_levels": [{"charges": "+1/0", "above_valence_band_eV": 0.84, "below_conduction_band_eV": 1.41}, {"charges": "0/-1", "above_valence_band_eV": 1.0, "below_conduction_band_eV": 1.25}]}, "ground_state": {"method": "r²SCAN", "program": "our DFT code", "energy_above_hull_meV_per_atom": 0, "magnetic_order": "none"}, "notes_on_the_results": {"notes": ["VASP then ran HSE06 on three of the defect's structures and on the perfect cell, with the atoms held. Those are the states that were stable in r²SCAN or might become so, and the hybrid hasn't tested any other charge. The valence-band top is the perfect cell's highest level, moved by r²SCAN's step from its k-point to the true top, and the gap of 2.2 eV is HSE06's by our DFT code.", "As the Fermi level rises through the gap, the defect's charge goes from +1 to 0, then −1. (+1/0) lies 0.84 eV above the valence-band top and 1.41 eV below the conduction-band bottom. (0/−1) lies 1.00 eV above the valence-band top and 1.25 eV below the conduction-band bottom.", "Counting from the valence-band top, the study from r²SCAN's energies, in the same gap, has (+1/0) at 0.77 eV; (0/−1) at 0.97 eV.", "At a charge of +1, it has 1 B at 2.30 Å, where Se had 1 B at 2.04 Å and 1 Se at 2.40 Å (of which 1 Se is now 3.15 Å away), and one Se atom has moved 0.8 Å away from the defect's site. At a charge of 0, with one unpaired electron and 77% of the atoms' spin on two Se, it has 1 B at 2.27 Å, where Se had 1 B at 2.04 Å and 1 Se at 2.40 Å (of which 1 Se is now 3.36 Å away), and lies 0.5 Å off the site. At a charge of −1, it has 1 B at 2.27 Å, where Se had 1 B at 2.04 Å and 1 Se at 2.40 Å (of which 1 Se is now 3.59 Å away), and lies 1.0 Å off the site.", "The charge 0 is stable by only 0.08 eV, which is within this method's error, so it may not be stable at all."], "on_the_method": {"known_error": "Twenty donors' levels were 0.13 eV from measured ones on average, but the eight deeper than 0.1 eV were 0.3 off and the worst 1.2."}}, "run_times": {"this_property": ["Our DFT code, r²SCAN single point (76 atoms, 6 k-points): 21 s on 16 vCPUs (AMD EPYC).", "Our DFT code, HSE06 single point with band energies (76 atoms, 2 k-points, bands at 1 k-point): 45 min on 32 vCPUs (AMD EPYC).", "Our DFT code, r²SCAN single point with band energies (76 atoms, 12 k-points, bands at 4 k-points): 39 s on 16 vCPUs (AMD EPYC).", "Our DFT code, r²SCAN DFPT Γ-point phonons, permittivity and Born charges with their ground state (76 atoms, 8 k-points, further k-points of its own for the field's response): 32 min on 16 vCPUs (AMD EPYC).", "pydefect, finite-size charge corrections, 14 runs: 2 to 3 s each on 4 vCPUs (Intel Xeon), summing to 31 s.", "Its runs, timed or not, include those on the perfect crystal, and the semilocal search for the defect's structures."]}}